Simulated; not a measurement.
{"formula": "LaNiIn4", "space_group": "Cmcm", "property": "vacancy", "of": {"defect": "Ni vacancy", "charge": 0}, "method": {"name": "r²SCAN supercell, relaxed in a fixed cell", "program": "dft", "known_error": "In 25 pure metals the vacancy's energy was 0.3 eV from the measured one on average and up to 1.1 eV off; no alloy or metallic compound was checked, and of magnetic compounds only two oxides, whose O vacancies were 0.3 and 0.9 eV too high."}, "notes": ["It is in a supercell of 48 atoms that repeats every 10.8 Å.", "In the compound the chemical potential of Ni is at most its element's, and wherever it is lower, the vacancy costs less by as much."], "structure": {"cell": {"a": 4.497, "b": 16.949, "c": 7.24}, "sites": [["La", "4c", 0, 0.3831, 0.25], ["Ni", "4c", 0, 0.7263, 0.25], ["In", "4a", 0, 0, 0], ["In", "4c", 0, 0.5768, 0.25], ["In", "8f", 0, 0.1899, 0.0495]], "relaxed_in": "r²SCAN", "starting_structure": "a measured one from the Crystallography Open Database"}, "values": {"formation_energy_with_its_atom_put_in_its_element_eV": 0.7, "the_same_with_no_atom_moved_eV": 0.87, "element_as": "ferromagnetic fcc Ni (space group Fm-3m)", "change_of_net_moment_muB": 0.0}, "ground_state": {"method": "r²SCAN", "program": "dft", "energy_above_hull_meV_per_atom": 0, "magnetic_order": "none"}, "notes_on_the_results": {"notes": ["Relaxing moves the nearest atoms: 7 In by between 0.27 Å inwards and 0.03 Å outwards.", "A learned potential (PET-OMat) gave DFT its first guess, and found no other low minimum by pushing the atoms around this vacancy."]}, "run_times": {"this_property": ["The learned potential PET-OMat, relaxations of a supercell with a vacancy (47 atoms, 1 defect position): 50 s on 16 vCPUs (AMD EPYC).", "r²SCAN relaxation in a fixed cell, 2 runs (18 k-points, 4 steps): 48 s (47 atoms) and 50 s (48 atoms) on 16 vCPUs (AMD EPYC).", "r²SCAN single point, 5 runs: from 28 s (47 atoms, 18 k-points) to 2.5 min (47 atoms, 144 k-points) on 16 vCPUs, summing to 5.7 min.", "r²SCAN single point (12 atoms, 72 k-points): 12 s on 4 vCPUs (AMD EPYC).", "Together these used 2.2 vCPU-hours.", "Its runs, timed or not, include those on the perfect crystal, but not any shared ones behind its element's energy."]}}